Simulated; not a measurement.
{"formula": "BaFeP", "space_group": "P4/nmm", "property": "magnetic moments under pressure", "method": {"name": "r²SCAN+rVV10, from cells of slightly less and more volume with the shape and atoms relaxed, at 0 K", "program": "dft", "known_error": "In our tests of r²SCAN on three strongly magnetic metals, the net moment's fall with pressure was within 12% of the measured one in two of them, but three times too small in YFe₂, and in 29 crystals whose d ln m/d ln V was 1 or more, another meta-GGA found no magnetic order in half, and typically differed by a factor of two in the rest."}, "notes": ["Its molecules, chains or layers are only weakly bound to one another, so the modulus, and any slope per GPa, is rough.", "The remaining notes are on the crystal's structure and ground state.", "r²SCAN puts the magnetic metals Cr, Fe and Co too low in energy beside many of their compounds, so one that has been made can seem unstable, most of all where that element is among its competing phases.", "In square sheets of Fe in tetrahedra, r²SCAN gives moments that are too large, and often a gap. Real crystals with such sheets are mostly metals, with smaller moments or, as in FeSe and LiFeAs, no magnetic order.", "r²SCAN+rVV10 can give a metal moments that are too large, or that the real one lacks, and can choose the wrong order."], "caution": "The crystal's structure or ground state is in some doubt; see the notes after the results.", "values": {"log_moment_slope_with_log_volume": 0.45, "hydrostatic_bulk_modulus_GPa": 30.9}, "structure": {"origin_choice": 2, "cell": {"a": 3.913, "c": 10.046}, "sites": [["Ba", "2c", 0.25, 0.25, 0.2893], ["Fe", "2a", 0.75, 0.25, 0], ["P", "2c", 0.25, 0.25, 0.8763]], "relaxed_in": "r²SCAN+rVV10", "starting_structure": "a calculated one from the Alexandria database"}, "ground_state": {"method": "r²SCAN+rVV10", "program": "dft", "energy_above_hull_meV_per_atom": 130, "magnetic_order": "antiferromagnetic"}, "notes_on_the_results": {"notes": ["With 2% less and more volume (steps of 0.02 in ln V), and the shape and atoms relaxed, in the same magnetic order, the pressure changes by +0.64 and −0.59 GPa, which is a bulk modulus of 30.9 GPa. Each 1% of volume changes a by 0.23% and c by 0.54%.", "The integral of the spin density's size, which is 1.02 μB per atom, changes by −0.93% when squeezed and by +0.85% when stretched, so d ln m/d ln V is 0.45.", "The remaining notes are on the crystal's structure and ground state.", "In its magnetic order, a distortion strains the crystal by up to 1.2%, which is averaged out in the structure that is given."]}, "run_times": {"this_property": ["r²SCAN+rVV10 relaxation in a fixed cell, 6 runs (12 atoms, 294 k-points, spin-polarised): from 23 s (1 step) to 47 s (4 steps) on 16 vCPUs (AMD EPYC), summing to 3.4 min."]}}